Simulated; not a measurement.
{"formula": "ScHf6Zr", "space_group": "Amm2", "property": "Bader charges", "method": {"name": "r²SCAN, with Bader's analysis of the density", "program": "our DFT code", "known_error": "In our tests on over 100 crystals, our DFT code's and VASP's mean charges of an element differed by 0.01 e in the median, and by about 0.3 e at most, in perchlorates, where our DFT code's match a calculation with all the electrons."}, "notes": ["Sites are numbered by element in the order of the structure's list, and are given only where an element's atoms differ by 0.05 e or more.", "A Bader charge is not an oxidation state: in a salt it's usually smaller, and in an alloy it also counts how the atoms share the space.", "Our own script averages the atoms' charges, and gives any maximum of the density on a bond between two like atoms of a non-metal or metalloid to those atoms.", "Electrons between the atoms, as in an electride, count as an atom's unless the density has a maximum there.", "The values leave out spin–orbit coupling."], "values": {"mean_charges_e": {"Sc": 1.24, "Hf": -0.26, "Zr": 0.31}, "charges_of_unlike_sites_e": {"Hf1": -0.17, "Hf2": -0.06, "Hf3": -0.32, "Hf4": -0.34}, "mean_basin_volumes_Å3": {"Sc": 12.8, "Hf": 24.5, "Zr": 21.2}}, "structure": {"cell": {"a": 5.049, "b": 6.432, "c": 11.141}, "sites": [["Sc", "2a", 0, 0, 0], ["Hf", "2a", 0, 0, 0.4987], ["Hf", "2b", 0.5, 0, 0.3327], ["Hf", "4d", 0, 0.2476, 0.2493], ["Hf", "4e", 0.5, 0.2476, 0.5835], ["Zr", "2b", 0.5, 0, 0.8308]], "relaxed_in": "r²SCAN", "starting_structure": "a calculated one from the Alexandria database"}, "ground_state": {"method": "r²SCAN", "program": "our DFT code", "energy_above_hull_meV_per_atom": 6, "magnetic_order": "none"}, "run_times": {"this_property": ["Our DFT code, r²SCAN single point with Bader charges (8 atoms, 504 k-points): 84 s on 4 vCPUs (AMD EPYC)."]}}